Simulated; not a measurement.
{"formula": "YRh2Zn2", "space_group": "P4/mbm", "property": "orbital make-up of the electronic states", "method": {"name": "r²SCAN, with Löwdin's projections of the states", "program": "our DFT code", "known_error": "In our tests on 61 crystals, our DFT code and VASP agreed within 0.05 eV on a centre and 1 point on a share nine times in ten, but another choice of orbitals often changes a share by 10 to 60% of itself, and typically moves a centre by 0.1 eV, or by 0.3 for an early metal's d and 0.7 for a metal's p."}, "notes": ["Our DFT code projects the states on free atoms' orbitals, made orthogonal by Löwdin's method, and our own script averages over energy, so counts and shares are approximate.", "A shell's centre is the mean energy of the middle 80% of its filled states, over all its element's atoms, and its marks are the means around their 10% and 90% points. Its count includes its share of the bonds, so a formally empty shell has one too.", "In our tests against measurement (in arXiv:1505.05245 and arXiv:2007.11150), r²SCAN put the d states of Zn and Cd 1.6 to 3.2 eV too high.", "Energies are from the Fermi level, and states are counted down to −12 eV, or −17 for Y 4d and Zn 3d. A shell may have gaps between its marks, so its centre is a mean and needn't be a level. Weight in a distant band can pull a mark far out, and the centre too.", "Densities of states are of both spins, and are converged to about 5%, except beside narrow peaks and in dips. Those at the Fermi level are averaged over about 0.1 eV, so beside a steep edge they take in its tail.", "The rest of the states lies in shells that aren't named, such as most elements' outer s, or in no orbital, as between the atoms. Most metals' empty p shells aren't projected on, so their neighbours' counts and shares take in part of that weight.", "The d shell of Y is wide enough to take in part of the neighbours' states, so its weight in the filled states and at the Fermi level can be too high."], "structure": {"cell": {"a": 7.222, "c": 3.062}, "sites": [["Y", "2a", 0, 0, 0], ["Rh", "4h", 0.1762, 0.6762, 0.5], ["Zn", "4g", 0.3806, 0.8806, 0]], "relaxed_in": "r²SCAN", "starting_structure": "a calculated one from the Alexandria database"}, "values": {"filled_shells": {"Y 4d": {"electrons_per_atom": 2.3, "centre_eV": -2.66, "lower_mark_eV": -5.6, "upper_mark_eV": -0.8}, "Rh 4d": {"electrons_per_atom": 8.6, "centre_eV": -2.25, "lower_mark_eV": -4.1, "upper_mark_eV": -1.1}, "Zn 3d": {"electrons_per_atom": 9.9, "centre_eV": -7.24, "lower_mark_eV": -7.6, "upper_mark_eV": -6.7}}, "states_at_the_fermi_level_per_eV_per_atom": 0.24, "mean_states_per_eV_per_atom_in_ranges_from_the_fermi_level": {"−1.5 to 0 eV": 0.74, "−0.3 to 0 eV": 0.26, "0 to 0.3 eV": 0.31, "0 to 1.5 eV": 0.49}, "shares_at_the_fermi_level_percent": {"Rh 4d": 41, "Y 4d": 21, "Zn 3d": 1, "the rest": 38}, "states_at_the_fermi_level_per_eV_per_atom_of_its_element": {"Y 4d": 0.25, "Rh 4d": 0.25, "Zn 3d": 0.006}}, "ground_state": {"method": "r²SCAN", "program": "our DFT code", "energy_above_hull_meV_per_atom": 61, "magnetic_order": "none"}, "notes_on_the_results": {"notes": ["Within 1.5 eV of the Fermi level the density of states, per eV and atom and averaged over about 0.1 eV, is highest (1.77) at the lower end of that range. Within 1.5 eV of the Fermi level it is lowest (0.24) at the Fermi level."]}, "run_times": {"this_property": ["Our DFT code, r²SCAN single point with density of states (10 atoms, 300 k-points, 1,701-point k-mesh for the density of states): 15 s on 16 vCPUs (AMD EPYC)."]}}